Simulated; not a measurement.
{"formula": "AgCuGa2Se4", "space_group": "I-4", "property": "effective masses", "method": {"name": "r²SCAN without spin–orbit coupling or phonons, as the bare bands' conductivity masses, averaged over each edge's carriers at 300 K", "program": "The DFT code and BoltzTraP2 26.3.1"}, "notes": ["A carrier's mass is the harmonic mean over directions.", "The distance to the next band is the least at one k-point, among the states within 0.1 eV of the edge.", "The remaining notes are on the crystal's structure and ground state.", "r²SCAN puts Cu's and Ag's filled d levels too high, so such a compound's gap is typically 0.6 to 1.1 eV too narrow, and can close."], "caution": "Some of these results are doubtful; see the notes after them.", "structure": {"cell": {"a": 5.786, "c": 11.139}, "sites": [["Ag", "2a", 0, 0, 0], ["Cu", "2c", 0, 0.5, 0.25], ["Ga", "2b", 0, 0, 0.5], ["Ga", "2d", 0, 0.5, 0.75], ["Se", "8g", 0.2351, 0.2361, 0.3682]], "relaxed_in": "r²SCAN", "starting_structure": "a calculated one from the Materials Project"}, "values": {"electron_mass_mₑ": 0.095, "electron_masses_by_direction_mₑ": {"in the ab plane": 0.099, "along c": 0.088}, "electron_density_of_states_mass_mₑ": 0.088, "effective_density_of_conduction_states_at_300_K_per_cm3": 6.5e+17, "conduction_bottom_at": "Γ", "distance_to_the_next_conduction_band_eV": 1.8, "hole_mass_mₑ": 0.7, "hole_masses_by_direction_mₑ": {"in the ab plane": 0.92, "along c": 0.47}, "hole_density_of_states_mass_mₑ": 0.84, "effective_density_of_valence_states_at_300_K_per_cm3": 1.9e+19, "valence_top_at": "Γ", "distance_to_the_next_valence_band_eV": 0.08}, "ground_state": {"method": "r²SCAN", "program": "dft", "energy_above_hull_meV_per_atom": 11, "magnetic_order": "none"}, "notes_on_the_results": {"notes": ["The gap of these bands, 0.58 eV, is well under HSE06's with spin–orbit coupling, 1.28, so a light band's mass is probably too light."], "on_the_method": {"known_error": "These bands' gap is far from HSE06's, which our tests don't cover, and a light band's mass can then be off by a factor of two or more."}}, "run_times": {"this_property": ["r²SCAN single point with band energies (8 atoms, 128 k-points, bands at 48 k-points): 19 s on 4 vCPUs (AMD EPYC).", "r²SCAN single point with band energies, 5 runs (8 atoms, 128 k-points): from 23 s (bands at 264 k-points) to 50 s (bands at 320 k-points) on 16 vCPUs (Intel Xeon), summing to 2.9 min.", "BoltzTraP2, band interpolation and Boltzmann transport (8 atoms, 4 bands, 628 irreducible k-points): 18 s on 4 vCPUs (AMD EPYC).", "Together these used 48 vCPU-minutes."]}}